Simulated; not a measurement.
{"fragment": "OH", "formula": "HO", "covered_by": "O*, 12 in the cell, or 11.9 a nm²", "face": "Rh(111)", "about": "Part of a network of reactions for the thermal atomic layer deposition of Rh on itself. The slab was cut from the crystal at rev-vdW-DF2's lattice (a = 3.811 Å), and is 6.6 Å thick, with its lowest 50% of atoms held. In rev-vdW-DF2's tests of this slab with Cl, CO and an adatom, a finer k-mesh than the energies' moved an energy of adsorption by up to 0.01 eV (0.6%), a wider cell (where the site was the same) by 0.04 eV (2.1%), and more held layers by 0.06 eV (3.0%), where the percentages are of those energies' mean size. The clean slab has no moment in rev-vdW-DF2, but r²SCAN+rVV10 has a magnetic state that is 3 meV an atom lower, which isn't used.", "method": "Plane-wave PAW DFT in our DFT code. rev-vdW-DF2 made the structures and vibrations, from starts that learned potentials proposed, and r²SCAN+rVV10, optB88-vdW and RPBE are single points on those structures. optB88-vdW is close kin to rev-vdW-DF2, so their agreement shows little. RPBE has no dispersion, so it binds large fragments too weakly, to the slab and to each other. A star marks what is adsorbed. Energies are electronic, with no zero-point energy unless they say so. PET-MAD ran with D3 dispersion. The slab is Rh64, with its lowest 32 atoms held, in a cell of 1.01 nm² by 22.5 Å, with a dipole correction. Its k-mesh is 2×2 shifted for structures and 3×3 shifted for energies, which are extrapolated from a Gaussian smearing of 0.2 eV. Each energy had a search for lower electronic states. rev-vdW-DF2's also tested for a magnet, and the other methods have spin only where it found one. In a bond or a structure the slab's atoms are marked (s) and the layer's (l), and z is from the slab's highest atom under the layer alone. Atoms count as bonded within 1.22 times the sum of their covalent radii plus 0.1 Å, and hollows of different stacking aren't told apart. Wavenumbers are with the slab held still, so by the reduced mass the stretch of a bond to one of its atoms is too low, by up to about half where that atom is much the lighter. The layer is held still too, so the stretch of a heavy atom's bond to one of its light atoms can be several times too low. The layer's copies are spectators, and whatever the equation names is added to them. Every structure has that same count, which stay whole on the slab but are arranged anew, and its energy is taken against the layer alone, as its own search arranged it, which needn't be the lowest way. What is added can squeeze the spectators into the rest of a small cell, which can cost more than on a wide face at this coverage. Only a metal atom that is added, bare or in a complex, may bond to spectators, and not if one of its ligands is their like. Any other bond to one counts as another species, and so as another step. Whether such a layer would form, or last at a process's temperature, isn't tested here.", "the_layer_alone_in_rev-vdW-DF2": {"copies_by_their_bonds": {"O to 3 Rh": 12}}, "known_errors": ["Against 9 binding energies of H, O and small molecules on Ru, Rh and Ir, derived from measurements, the mean absolute error was 0.33 eV (29% of the mean size) in rev-vdW-DF2, 0.49 (43%) in r²SCAN+rVV10, 0.33 (29%) in optB88-vdW and 0.29 (25%) in RPBE. In rev-vdW-DF2, all of them were too strong. RPBE's error is mostly that of NH₃ and two alkanes, which it binds too weakly or not at all. In rev-vdW-DF2, 7 differences between them of over 0.2 eV (0.61 on average) were 25% off, and 100% had the right sign. So rev-vdW-DF2 missed our pass mark (0.2 eV and 25%, with differences under 50% off and 85% right in sign). Trends between faces are barely tested. No measured case had a halogen, a precursor or a large ligand, or was on Mo or a compound.", "That check is of clean faces. Among spectators only two values were checked, water's binding among O on Ru and CO's barrier to burning among O on Rh (with 0.44 of a layer, against the measured 0.5), and the mean absolute error was 0.18 eV (20% of the mean size) in rev-vdW-DF2, 0.33 (37%) in r²SCAN+rVV10, 0.18 (21%) in optB88-vdW and 0.27 (30%) in RPBE. These are too few for a pass.", "A lower arrangement may exist. A fragment that is no step's reactant has seldom had such a start.", "Of 161 random states and tops on covered faces, a search twice as long from another seed found one lower by over 0.1 eV for 29 (18%), by 1.12 eV at most, and only a higher one for 25. It found one for 1 of the 2 that had none.", "In 14 random cases with no spin in the narrower cells, VASP's r²SCAN+rVV10 gave the saddles' heights over their two ends within 0.008 eV of this program's on average (1.0% of their mean size), and 0.04 eV at worst."], "search": "The learned potential PET-MAD relaxed 56 starts, and then 32 changes to the lowest. Some were set aside, as it bonded to a spectator (3 starts). Another learned potential relaxed the lowest again. DFT relaxed 5 of the proposed structures.", "reaction": "H2O(g) → OH* + 0.5 H2(g)", "its_energy_eV": {"covered": {"rev-vdW-DF2": 0.8, "r²SCAN+rVV10": 0.67, "optB88-vdW": 0.76, "RPBE": 1.27, "range": "0.60 eV, 69% of their mean size (0.13 eV without RPBE)", "signs": "agree"}, "clean": {"rev-vdW-DF2": -0.02, "r²SCAN+rVV10": -0.18, "optB88-vdW": -0.05, "RPBE": 0.53}}, "rise_from_the_clean_face_eV": {"rev-vdW-DF2": 0.82, "r²SCAN+rVV10": 0.86, "optB88-vdW": 0.81, "RPBE": 0.73, "range": "0.13 eV, 16% of their mean size (0.05 eV without RPBE)", "signs": "agree"}, "in_rev-vdW-DF2": {"bonded": "O to 2 Rh", "bonded_on_the_clean_face": "O to 3 Rh", "bonds_to_the_slab_Å": {"O1–Rh(s)": [2.09, 2.09]}, "own_bonds_Å": {"O1–H2": 0.98}, "bader_charge_e": -0.34, "bader_charges_e": {"O1": -0.9, "H2": 0.56}, "work_function_eV": {"the_layer_alone": 6.73, "with_it": 6.41}, "wavenumbers_cm-1": "190 268 422 709 754 3533", "to_the_nearest_spectators_Å": ["O1–O(l) 2.80", "O1–O(l) 2.81", "H2–O(l) 3.03"], "structure_Å": "O1 0.00 0.00 1.58; H2 -0.71 0.41 2.12; Rh(s) -0.80 -1.00 -0.07; Rh(s) 0.46 1.19 -0.07; O(l) 0.45 2.73 1.13; O(l) -2.14 -1.76 1.13; O(l) -3.57 0.54 1.13"}, "run_times": ["a search for a fragment's layers with the learned potential PET-MAD (84 atoms): 712 s on 16 vCPUs (AMD EPYC).", "anneals by molecular dynamics, and relaxations with a learned potential, and not DFT (76 atoms): 110 s on one shared H100.", "relaxations with a learned potential, and not DFT, 2 runs (76 to 78 atoms): 1 s each on one shared H100.", "rev-vdW-DF2 relaxation of a slab in our DFT code, 9 runs (76 to 78 atoms): 27 to 74 s each on 16 vCPUs (AMD EPYC).", "rev-vdW-DF2 single point on a slab in our DFT code, with a search for lower electronic states, 4 runs (76 to 78 atoms): 16 to 232 s each on 16 vCPUs (AMD EPYC).", "a search for a fragment's poses with the learned potential PET-MAD (66 atoms): 67 s on 16 vCPUs (AMD EPYC).", "a search for a fragment's poses among spectators with the learned potential PET-MAD (78 atoms): 112 s on 16 vCPUs (AMD EPYC).", "r²SCAN+rVV10 single point on a slab in our DFT code, with a search for lower electronic states, 2 runs (76 to 78 atoms): 114 to 168 s each on 16 vCPUs (AMD EPYC).", "optB88-vdW single point on a slab in our DFT code, with a search for lower electronic states, 2 runs (76 to 78 atoms): 37 to 49 s each on 16 vCPUs (AMD EPYC).", "RPBE single point on a slab in our DFT code, with a search for lower electronic states, 2 runs (76 to 78 atoms): 30 to 31 s each on 16 vCPUs (AMD EPYC).", "rev-vdW-DF2 force constants of an adsorbate by finite differences in our DFT code (78 atoms): 153 s on 16 vCPUs (AMD EPYC)."]}